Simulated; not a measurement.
{"formula": "CaPd2Sb2", "space_group": "I4/mmm", "property": "band gap", "method": {"name": "HSE06, without phonons or spin–orbit coupling, but for the values that name the coupling", "program": "dft", "known_error": "In our tests HSE06 closed several narrow gaps, of up to 0.3 eV, and an optical one of 0.75 eV. A zero can also be false where the real crystal has a lower symmetry."}, "caution": "The crystal's structure or ground state is in some doubt; see the notes after the results.", "values": {"band_gap_eV": 0.0, "band_gap_with_spin_orbit_eV": 0.0}, "structure": {"cell": {"a": 4.552, "c": 11.038}, "sites": [["Ca", "2a", 0, 0, 0], ["Pd", "4d", 0, 0.5, 0.25], ["Sb", "4e", 0, 0, 0.3724]], "relaxed_in": "r²SCAN", "starting_structure": "a calculated one from the Alexandria database"}, "ground_state": {"method": "r²SCAN", "program": "dft", "energy_above_hull_meV_per_atom": 48, "band_gap_eV": 0.0, "band_gap_with_spin_orbit_eV": 0.0, "magnetic_order": "none"}, "notes_on_the_results": {"notes": ["When HSE06 is made self-consistent with spin–orbit coupling, there is still no gap.", "The remaining notes are on the crystal's structure and ground state.", "Another structure of this formula, one built by analogy with a form of SrPd₂Sb₂, in space group P4/nmm, lies 19 meV per atom below the crystal."]}, "run_times": {"this_property": ["HSE06 single point with band energies (5 atoms, 147 k-points, bands at 6 k-points): 24 s on 16 vCPUs (Intel Xeon).", "r²SCAN+SOC single point with band energies (5 atoms, 243 k-points, with a search for the band edges over many further k-points): 11 s on 16 vCPUs (Intel Xeon).", "HSE06+SOC single point with band energies (5 atoms, 147 k-points, bands at 3 k-points): 2.1 min on 16 vCPUs (Intel Xeon).", "Together these used 42 vCPU-minutes."]}}